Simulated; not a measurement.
{"material": "amorphous SiO₂/largely crystalline HfO₂ with an oxide layer of Po", "family": "dipole layers between amorphous silica and largely crystalline hafnia", "design": {"dopant": "Po", "codopant": null, "share": 50}, "added_cations_1e14_per_cm2": {"Po": 7.26}, "method": "Learned potentials made this structure. NEP89 quenched the two films, and PET-MAD relaxed them, and then, with every mass set to 25 u, melted the middle of the stack at 5000 K, held it at 3200 K for 4.5 ps, cooled it to 1400 K in 9 ps and then to 100 K, and relaxed it. r²SCAN at 500 eV (PAW, Γ point, dipole correction) then relaxed it for up to 12 steps, towards 0.12 eV/Å. Atoms tagged 0 stayed where the potentials put them, and those tagged 2 moved as one body. The undoped stacks' and crystalline oxides' values were calculated beforehand in the DFT code, with the same PAW files. A threshold shift is the vacuum step of a blank, which is the same stack with a layer of HfO₂, less this stack's.", "check_against_measurements": "This method missed its check: for six elements, differences between mean shifts were 0.32 V off, where 0.25 was allowed and predicting no change gives 0.44. That supports a large change's direction, and not its size. The other quantities are unchecked. No measured shift was compared for Po.", "limits": "There is no silicon channel, gate metal or fixed charge, and the layer was put at the interface by hand. The potentials have no explicit long-range electrostatics. PET-MAD's energies favour large dipoles more than r²SCAN's do, so it probably exaggerates differences between layers. The slab's free faces can set its gap. The melt's height is fixed by an assumed volume for each oxide, which the added thickness mostly repeats.", "note": "This is one small glass. Its step scatters from glass to glass by 0.6 to 1.2 V, depending on the layer, so only the mean of many is a prediction. A state's shares are as the DFT code divides it among the atoms, and another division would give other shares.", "zero_of_the_shifts": "The blank only adds HfO₂ to HfO₂, which should shift nothing, yet its vacuum step lies 0.26 ± 0.05 V from that of the stack with no layer, for an unknown cause. So the zero of these shifts is unsure by about that much, and those from the blank were mostly more negative than the measured ones.", "threshold_shift_of_all_cells_V": {"mean": -0.785, "standard_error": 0.059, "cells": 126, "mean_from_the_stack_with_no_layer": -0.517}, "r2SCAN": {"vacuum_step_hafnia_less_silica_eV": -0.608, "slab_gap_eV": 2.473, "highest_filled_state_shares": {"O": 0.96, "Si": 0.0, "Hf": 0.04, "Po": 0.0}, "lowest_empty_state_shares": {"O": 0.46, "Si": 0.0, "Hf": 0.04, "Po": 0.49}, "threshold_shift_V": -1.337, "largest_force_left_eV_per_angstrom": 0.85, "dopants": {"Po": {"effective_coordination_number": 3.87, "oxygen_bond_angstrom": 2.113, "share_of_its_oxygens_on_Si": 0.29, "share_of_its_oxygens_on_Hf": 0.68}}, "Si_O_Si_bridges": 42, "oxygens_on_one_Si": 12, "O_O_bonds": 0}, "structure_from_the_learned_potentials": {"cell_angstrom": [10.5, 10.5, 30.0], "elements": "O O O O O Si Si O Si Si Si Si O O O O O O Si O O O Si O Si Si O Si Si O O O O O O Si O O O O Si O O O O Si Si Si O O O Si Si Si O O O O O O O Si O O O Si O O Si Si O O Hf Hf O Hf Hf O Hf O O O O O Hf O O O O Hf O O Hf Hf Hf Hf Hf O Hf O O Hf Hf O O O O O O O O Hf O O Hf O Hf O O O O O Hf O O Hf O O O O O Hf O O O O Hf O Hf O O O Hf O O O Po O Po O O O O O O O O Po Po Po Po O O O O O Po Po", "tags": "111000101010110100111100010011000101110011101011010100111101110001110000212121122211121111122121111122212111222222222221211111122122211121121222111111111111111111111111", "positions_angstrom": [[7.404, 0.706, 9.975], [1.27, 8.365, 10.06], [9.031, 6.045, 10.384], [3.056, 2.138, 5.478], [9.836, 2.84, 7.77], [6.588, 8.017, 8.727], [2.182, 9.455, 13.291], [6.633, 6.939, 7.523], [2.826, 8.278, 9.559], [5.746, 5.693, 7.035], [3.909, 2.71, 15.536], [9.728, 3.36, 6.216], [9.434, 4.636, 17.834], [6.966, 4.883, 11.496], [7.892, 8.933, 8.573], [4.996, 0.342, 10.92], [4.562, 0.267, 6.645], [6.863, 2.815, 7.711], [0.338, 9.174, 11.141], [1.771, 4.29, 13.52], [6.68, 2.033, 12.218], [6.642, 7.211, 10.129], [1.737, 2.535, 6.311], [1.404, 1.349, 7.388], [3.181, 6.99, 6.891], [0.024, 5.413, 10.242], [0.522, 5.616, 8.72], [4.098, 9.515, 7.512], [0.702, 2.449, 11.202], [9.206, 9.376, 20.876], [2.936, 9.624, 8.663], [5.341, 8.984, 8.401], [10.031, 4.957, 6.341], [10.354, 2.137, 12.556], [1.696, 6.51, 6.489], [2.961, 3.516, 12.759], [0.097, 6.335, 14.031], [3.846, 8.415, 10.821], [3.284, 7.019, 8.525], [5.412, 4.876, 8.396], [4.62, 9.513, 11.754], [0.576, 1.502, 9.891], [10.24, 8.137, 12.224], [1.871, 3.975, 7.08], [7.6, 1.695, 15.344], [6.883, 3.196, 6.116], [0.785, 7.017, 12.744], [6.988, 8.215, 13.378], [3.531, 8.483, 6.389], [6.758, 5.279, 19.34], [0.426, 2.668, 5.356], [7.603, 6.328, 11.108], [5.512, 3.273, 8.511], [0.095, 1.511, 8.343], [0.968, 6.033, 11.434], [5.334, 3.44, 15.929], [3.699, 9.915, 13.018], [7.935, 0.06, 18.126], [6.562, 4.777, 5.986], [6.009, 8.974, 12.358], [9.49, 9.802, 10.564], [8.514, 10.207, 9.347], [9.449, 0.382, 8.245], [4.343, 6.039, 6.31], [8.344, 2.953, 5.508], [6.19, 1.418, 10.779], [5.592, 2.692, 9.988], [3.296, 1.365, 20.373], [0.892, 5.282, 7.181], [4.426, 1.811, 6.269], [4.299, 2.592, 7.692], [5.72, 2.302, 5.421], [7.384, 1.575, 24.214], [2.876, 6.581, 18.354], [2.131, 0.432, 24.634], [0.393, 8.23, 20.397], [3.883, 1.582, 24.214], [4.835, 2.674, 18.555], [0.49, 4.782, 19.881], [2.128, 5.685, 24.642], [0.38, 2.835, 22.635], [9.131, 8.125, 24.583], [2.954, 9.862, 18.403], [10.255, 3.97, 15.419], [5.471, 4.494, 17.767], [5.635, 0.431, 24.637], [7.792, 1.437, 20.366], [4.659, 9.16, 16.103], [7.173, 7.887, 19.33], [0.946, 3.423, 17.055], [2.004, 9.352, 20.962], [0.378, 5.36, 22.827], [3.878, 6.835, 24.212], [2.877, 10.078, 16.502], [9.131, 9.493, 23.105], [8.37, 6.216, 18.43], [7.462, 3.321, 20.39], [4.283, 7.776, 19.401], [8.298, 3.721, 16.282], [5.617, 3.821, 21.063], [9.128, 5.683, 24.644], [0.38, 1.578, 24.215], [5.632, 9.496, 23.109], [3.971, 4.972, 19.076], [5.63, 5.687, 24.641], [9.736, 10.15, 16.225], [7.874, 9.288, 14.236], [1.703, 6.718, 19.991], [7.383, 0.11, 22.816], [5.63, 2.873, 24.589], [9.131, 2.87, 24.597], [2.13, 9.499, 23.105], [2.127, 8.126, 24.577], [0.38, 8.086, 22.625], [7.381, 6.832, 24.214], [0.38, 0.113, 22.819], [9.13, 4.242, 23.122], [7.39, 2.833, 22.636], [5.627, 8.127, 24.583], [0.629, 2.887, 18.994], [3.881, 8.087, 22.625], [1.285, 10.128, 12.071], [3.795, 3.219, 20.385], [2.098, 4.181, 20.967], [4.208, 4.387, 12.175], [7.46, 10.036, 20.033], [4.594, 6.286, 16.964], [7.385, 8.082, 22.627], [3.88, 5.359, 22.828], [2.735, 3.532, 16.235], [3.884, 0.113, 22.821], [5.63, 4.247, 23.119], [2.132, 2.873, 24.589], [5.678, 9.263, 21.028], [9.636, 2.181, 16.861], [3.76, 2.605, 13.906], [0.379, 6.834, 24.211], [2.283, 2.632, 11.557], [3.757, 10.015, 20.121], [9.129, 0.426, 24.635], [9.176, 4.161, 20.884], [7.382, 5.359, 22.828], [2.128, 4.246, 23.118], [3.882, 2.835, 22.632], [0.159, 8.904, 18.362], [5.582, 0.098, 19.105], [6.124, 3.872, 13.069], [9.732, 6.548, 19.862], [5.77, 7.106, 20.601], [2.134, 7.82, 13.127], [7.81, 7.158, 12.482], [8.014, 4.198, 14.257], [7.128, 5.366, 16.786], [8.746, 7.455, 16.929], [2.183, 7.861, 16.878], [7.237, 3.006, 18.056], [1.427, 1.151, 17.06], [8.984, 0.542, 14.523], [6.118, 1.232, 17.522], [5.977, 7.711, 16.444], [10.141, 4.314, 13.435], [1.706, 9.846, 14.775], [0.028, 3.843, 10.613], [1.425, 5.169, 18.009], [3.998, 1.192, 16.092], [6.158, 7.293, 14.45], [10.241, 0.808, 18.228], [0.082, 8.172, 16.376]]}, "structure_after_r2SCAN": {"cell_angstrom": [10.5, 10.5, 30.0], "elements": "O O O O O Si Si O Si Si Si Si O O O O O O Si O O O Si O Si Si O Si Si O O O O O O Si O O O O Si O O O O Si Si Si O O O Si Si Si O O O O O O O Si O O O Si O O Si Si O O Hf Hf O Hf Hf O Hf O O O O O Hf O O O O Hf O O Hf Hf Hf Hf Hf O Hf O O Hf Hf O O O O O O O O Hf O O Hf O Hf O O O O O Hf O O Hf O O O O O Hf O O O O Hf O Hf O O O Hf O O O Po O Po O O O O O O O O Po Po Po Po O O O O O Po Po", "tags": "111000101010110100111100010011000101110011101011010100111101110001110000212121122211121111122121111122212111222222222221211111122122211121121222111111111111111111111111", "positions_angstrom": [[7.412, 0.682, 10.03], [1.258, 8.283, 10.027], [8.966, 5.979, 10.265], [3.056, 2.138, 5.478], [9.836, 2.84, 7.77], [6.588, 8.017, 8.727], [2.135, 9.247, 13.232], [6.633, 6.939, 7.523], [2.819, 8.266, 9.544], [5.746, 5.693, 7.035], [3.923, 2.228, 15.298], [9.728, 3.36, 6.216], [9.291, 3.91, 17.886], [6.958, 4.786, 11.435], [7.892, 8.933, 8.573], [5.023, 0.258, 10.993], [4.562, 0.267, 6.645], [6.863, 2.815, 7.711], [0.319, 9.072, 11.114], [1.742, 4.112, 13.553], [6.586, 2.026, 12.248], [6.606, 7.186, 10.116], [1.737, 2.535, 6.311], [1.404, 1.349, 7.388], [3.181, 6.99, 6.891], [-0.056, 5.321, 10.192], [0.522, 5.616, 8.72], [4.098, 9.515, 7.512], [0.683, 2.432, 11.145], [9.158, 8.67, 20.734], [2.936, 9.624, 8.663], [5.341, 8.984, 8.401], [10.031, 4.957, 6.341], [10.403, 2.104, 12.538], [1.696, 6.51, 6.489], [2.945, 3.427, 12.712], [0.064, 6.199, 14.015], [3.838, 8.371, 10.802], [3.284, 7.019, 8.525], [5.412, 4.876, 8.396], [4.619, 9.411, 11.785], [0.588, 1.44, 9.878], [10.218, 8.025, 12.186], [1.871, 3.975, 7.08], [7.349, 1.139, 15.554], [6.883, 3.196, 6.116], [0.722, 6.868, 12.708], [6.918, 7.937, 13.39], [3.531, 8.483, 6.389], [6.713, 4.64, 19.261], [0.426, 2.668, 5.356], [7.565, 6.24, 11.034], [5.512, 3.273, 8.511], [0.095, 1.511, 8.343], [0.863, 5.861, 11.429], [5.278, 3.025, 15.76], [3.657, 9.735, 13.044], [7.478, -0.792, 17.954], [6.562, 4.777, 5.986], [5.96, 8.783, 12.412], [9.496, 9.751, 10.549], [8.516, 10.202, 9.352], [9.449, 0.382, 8.245], [4.343, 6.039, 6.31], [8.344, 2.953, 5.508], [6.167, 1.382, 10.806], [5.572, 2.631, 9.97], [2.92, 0.82, 20.303], [0.892, 5.282, 7.181], [4.426, 1.811, 6.269], [4.299, 2.592, 7.692], [5.72, 2.302, 5.421], [7.372, 0.828, 24.025], [2.839, 6.058, 18.243], [2.119, -0.315, 24.445], [0.364, 7.598, 20.302], [3.871, 0.835, 24.025], [4.405, 2.24, 18.243], [0.431, 4.164, 19.76], [2.116, 4.938, 24.453], [0.368, 2.088, 22.446], [9.119, 7.378, 24.394], [3.431, 9.671, 18.223], [10.2, 3.648, 15.435], [5.386, 3.963, 17.703], [5.623, -0.316, 24.448], [8.336, 0.766, 20.031], [4.827, 8.706, 16.076], [7.039, 7.244, 19.154], [0.947, 2.875, 16.878], [2.022, 8.698, 20.758], [0.366, 4.614, 22.638], [3.866, 6.088, 24.023], [2.959, 9.56, 16.337], [9.119, 8.746, 22.916], [8.313, 5.59, 18.407], [7.518, 2.528, 20.244], [4.166, 7.319, 19.244], [8.172, 3.14, 16.242], [5.622, 2.971, 20.839], [9.116, 4.936, 24.456], [0.368, 0.831, 24.026], [5.62, 8.749, 22.92], [4.016, 4.597, 19.095], [5.618, 4.94, 24.452], [9.616, 9.562, 16.316], [7.776, 8.918, 14.356], [1.657, 6.072, 19.85], [7.371, -0.637, 22.628], [5.618, 2.127, 24.4], [9.119, 2.123, 24.408], [2.118, 8.752, 22.916], [2.115, 7.379, 24.388], [0.368, 7.34, 22.436], [7.369, 6.085, 24.025], [0.368, -0.634, 22.63], [9.118, 3.495, 22.933], [7.378, 2.086, 22.447], [5.615, 7.381, 24.394], [0.605, 2.236, 18.814], [3.869, 7.34, 22.436], [1.279, 10.007, 12.044], [3.747, 2.56, 20.208], [2.064, 3.547, 20.775], [4.178, 4.37, 12.239], [7.442, 9.434, 19.933], [4.611, 5.794, 16.859], [7.373, 7.335, 22.438], [3.868, 4.613, 22.64], [2.647, 2.94, 15.969], [3.872, -0.634, 22.632], [5.618, 3.501, 22.93], [2.12, 2.126, 24.4], [5.658, 8.583, 20.844], [9.629, 1.568, 16.62], [3.75, 2.338, 13.668], [0.367, 6.087, 24.022], [2.26, 2.701, 11.425], [3.753, 9.585, 20.14], [9.117, -0.32, 24.446], [9.154, 3.506, 20.733], [7.37, 4.612, 22.639], [2.116, 3.499, 22.929], [3.87, 2.088, 22.443], [0.256, 8.429, 18.337], [5.666, 0.31, 19.707], [6.098, 3.863, 13.066], [9.707, 5.928, 19.771], [5.583, 6.476, 20.408], [2.122, 7.621, 12.993], [7.838, 7.015, 12.424], [8.018, 3.544, 14.215], [7.095, 4.801, 16.707], [8.903, 6.742, 16.888], [2.246, 7.514, 16.842], [6.997, 2.342, 18.008], [1.446, 0.553, 16.982], [8.878, 0.164, 14.772], [5.872, 0.592, 17.607], [6.049, 7.195, 16.358], [10.128, 4.091, 13.468], [1.586, 9.498, 14.712], [-0.103, 3.75, 10.542], [1.395, 4.576, 17.85], [3.997, 0.673, 15.694], [6.123, 6.837, 14.331], [10.348, 0.324, 18.203], [0.094, 7.681, 16.349]]}, "run_times": ["melt and quench of 2 cells with the learned potential PET-MAD, 64 runs (168 atoms): 2,073 to 5,626 s each on 4 vCPUs (AMD EPYC, Intel Xeon).", "r²SCAN relaxation, 128 runs (168 atoms): 518 to 2,267 s each on 16 vCPUs (AMD EPYC, Intel Xeon).", "HSE06 single point, 4 runs (168 atoms): 678 to 897 s each on 16 vCPUs (AMD EPYC)."]}